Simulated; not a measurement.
{"formula": "LaN", "space_group": "Fm-3m", "property": "sound speeds, the Debye temperature, and rough estimates of the thermal conductivity", "method": {"name": "Christoffel's equation for sound, starting from the crystal as relaxed in PBEsol", "program": "dft", "run_in": "PBEsol", "by_quantity": ["Debye temperature, longitudinal speed of sound, transverse speed of sound: PBEsol, from the elastic constants"], "in_general": "The elastic constants, from strained cells in the ground state's own method, give the speeds and the Debye temperature. Cahill's model gives the conductivity of a glass, and Slack's formula a rough one for the crystal, with no scattering calculated and the anharmonicity guessed from Poisson's ratio. In our test on 51 measured crystals, with r²SCAN's elastic constants, Slack's was typically off by a factor of 2.6, either way. The ground state's own program gives the stresses. Our own scripts fit the elastic constants to them, and apply the published formulas."}, "values": {"longitudinal_sound_speed_of_a_polycrystal_in_km/s": 5.62, "shear_sound_speed_of_a_polycrystal_in_km/s": 3.14, "Debye_mean_of_the_sound_speeds_in_km/s": 3.5, "highest_sound_speed_in_any_direction_in_km/s": 5.62, "lowest_sound_speed_in_any_direction_in_km/s": 3.14, "acoustic_impedance_of_a_polycrystal_in_MRayl": 39.4, "Debye_temperature_from_the_elastic_constants_in_K": 397, "least_lattice_thermal_conductivity_at_300_K_by_Cahill's_model_in_W/(m_K)": 0.86, "lattice_thermal_conductivity_at_300_K_by_Slack's_formula_in_W/(m_K)": null}, "structure": {"cell": {"a": 5.252}, "sites": [["La", "4a", 0, 0, 0], ["N", "4b", 0.5, 0.5, 0.5]], "relaxed_in": "PBEsol", "starting_structure": "a measured one from the Crystallography Open Database"}, "notes_on_the_results": {"notes": ["Sound, from the elastic constants by the DFT code's PBEsol: in a polycrystal 5.62 km/s lengthwise and 3.14 in shear, from a bulk modulus of 129 GPa, a shear modulus of 69.3 GPa and a density of 7.01 g/cm³. Its acoustic impedance is 39.4 MRayl.", "The three waves' speeds in km/s are 5.62, 3.15 and 3.15 along a. Over all directions they range from 3.14 to 5.62.", "Debye temperature: 397 K, from a mean speed of 3.50 km/s, which is over the single crystal's directions and weights the slowest waves most.", "Cahill's model gives 0.86 W/(m K) at 300 K for the conductivity that its lattice would have as a glass, which is roughly the least that it could have.", "In PBEsol it is a metal, whose electrons carry and scatter heat, so Slack's estimate is left out."]}, "run_times": {"this_calculation": ["PBEsol relaxation in a fixed cell for the elastic constants, 2 runs (2 atoms, 22×22×22 k-mesh, 1 step): 3 to 5 s each on 16 vCPUs (AMD EPYC)."]}}